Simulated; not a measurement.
{"formula": "SiC", "space_group": "R3m", "property": "point defect", "of": {"defect": "As on Si's site", "site": ["Si", "3a", 0, 0, 0.6191]}, "method": {"name": "HSE06 supercell at one k-point, with the atoms held where r²SCAN left them after a search in PBEsol, and corrected for its size", "program": "VASP 6.6.1, with our DFT code for the band gap and the permittivities, and pydefect 0.10.1 for the correction", "known_error": "Twenty donors' levels were 0.13 eV from measured ones on average, but the eight deeper than 0.1 eV were 0.3 off and the worst 1.2."}, "notes": ["Only the nearest neighbours are listed, so longer bonds may be left out.", "The remaining notes are on the crystal's structure and ground state.", "The gap in r²SCAN is typically 20 to 30% too narrow, by our tests."], "caution": "Some of these results are doubtful; see the notes after them.", "structure": {"cell": {"a": 3.079, "c": 52.864}, "sites": [["Si", "3a", 0, 0, 0], ["Si", "3a", 0, 0, 0.0953], ["Si", "3a", 0, 0, 0.2381], ["Si", "3a", 0, 0, 0.381], ["Si", "3a", 0, 0, 0.5238], ["Si", "3a", 0, 0, 0.6191], ["Si", "3a", 0, 0, 0.8095], ["C", "3a", 0, 0, 0.0357], ["C", "3a", 0, 0, 0.131], ["C", "3a", 0, 0, 0.2739], ["C", "3a", 0, 0, 0.4168], ["C", "3a", 0, 0, 0.5595], ["C", "3a", 0, 0, 0.6548], ["C", "3a", 0, 0, 0.8453]], "relaxed_in": "r²SCAN", "starting_structure": "a calculated one from the Materials Project"}, "values": {"host_band_gap_eV": 2.74, "stable_charges": [1, 0], "transition_levels": [{"charges": "+1/0", "above_valence_band_eV": 2.67, "below_conduction_band_eV": 0.07, "kind": "shallow donor"}]}, "measured": ["Measured on SiC (4H, P63mc): defect level below the conduction band 67 meV (for As, donor, hexagonal site, Hall effect).", "Measured on SiC (4H, P63mc): defect level below the conduction band 127 meV, or 0.127 eV (for As, donor, cubic site).", "Measured on SiC (4H, P63mc): defect level below the conduction band 66.8 meV, or 0.0668 eV (for As, donor, hexagonal site)."], "ground_state": {"method": "r²SCAN", "program": "our DFT code", "energy_above_hull_meV_per_atom": 0, "magnetic_order": "none"}, "notes_on_the_results": {"notes": ["Charges from +1 to −1 were calculated, in a supercell of 126 atoms whose images lie 9.2 Å apart. There, at one mean-value k-point, away from Γ, VASP relaxed twelve defect structures with PBEsol, and then, with r²SCAN, the best at each charge that the defect held. A relaxation stops, often at its first step in the second functional, once it is predicted to gain under 4 meV more in the first or 8 meV in the second, and that gain is counted. One that runs out of steps may have up to 50 meV left. The size correction (after Kumagai and Oba) uses a static permittivity of 9.8 to 10.2 by axis. Of three sites it is on the one that is lowest at a charge of +1, by 0.02 and 0.03 eV in PBEsol. Its other charges were started only there, and on another site its levels may differ. Of the seven sites that Si has, only three were calculated.", "VASP then ran HSE06 on two of the defect's structures and on the perfect cell, with the atoms held. Those are the states that were stable in r²SCAN or might become so, and the hybrid hasn't tested any other charge. The valence-band top is the perfect cell's highest level, moved by r²SCAN's step from its k-point to the true top, and the gap of 2.7 eV is HSE06's by our DFT code.", "As the Fermi level rises through the gap, the defect's charge goes from +1 to 0. (+1/0) is shallow: no deeper state of its electron was found, and a hydrogen-like model with a calculated band mass of 0.5 free-electron masses binds it by roughly 0.069 eV. No negative state was found to be stable in the gap.", "Counting from the valence-band top, the study from r²SCAN's energies, in the same gap, has (+1/0) shallow, about 0.069 eV from the conduction-band bottom by a hydrogen-like model.", "At a charge of +1, it has 4 C at 1.92 Å, where Si had 4 C at 1.89 Å.", "In HSE06 some of the charge is in a band at a charge of 0, so that state is left out.", "At a charge of −1 the extra electrons spread widely from each of the search's usual starting structures that settled in PBEsol, whose conduction band lies too low. So four distorted starting structures were relaxed again at a k-point where that band lies 0.43 eV higher. None gave a settled structure with those electrons localised in the gap. A DX centre isn't ruled out.", "These further numbers aren't settled. A state at a charge of 0 isn't counted, since some of the charge is in a band. If it is counted, then by HSE06's own states, at +1 and 0, (+1/0) lies 0.19 eV inside the conduction band. The energy of so spread an electron depends on the cell. At its one k-point, the perfect crystal's lowest empty level lies 0.44 eV above the conduction-band bottom, and the electron gains up to 0.10 eV by exchange with itself.", "A shallow level's depth isn't the hybrid's own, since the model takes its mass and permittivity from the study in r²SCAN. HSE06 often makes so wide a gap too narrow, by a few tenths of an eV or, in the widest, by over 2 eV, so levels may lie further from one edge or both than is given, and one just inside the true gap may be missed."]}, "run_times": {"this_property": ["Our DFT code, r²SCAN single point (14 atoms, 64 k-points): 6 s on 4 vCPUs (AMD EPYC).", "Our DFT code, HSE06 single point with band energies (14 atoms, 64 k-points, bands at 1 k-point): 23 s on 16 vCPUs (AMD EPYC).", "Our DFT code, r²SCAN single point with band energies (14 atoms, 169 k-points, bands at 4 k-points): 10 s on 4 vCPUs (AMD EPYC).", "Our DFT code, r²SCAN DFPT Γ-point phonons, permittivity and Born charges with their ground state (14 atoms, 64 k-points, further k-points of its own for the field's response): 23 s on 16 vCPUs (AMD EPYC).", "pydefect, finite-size charge corrections, 13 runs: 3 to 4 s each on 4 vCPUs, summing to 43 s.", "Its runs, timed or not, include those on the perfect crystal, and the semilocal search for the defect's structures."]}}